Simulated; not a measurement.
{"formula": "AsTeCl", "space_group": "P3m1", "property": "lattice thermal conductivity", "of": {"temperature_K": 600}, "method": {"name": "the phonons' Boltzmann equation with three-phonon, four-phonon and isotope scattering, and wave-like tunnelling between branches, on forces from r²SCAN+rVV10", "program": "The DFT code, phono3py 4.13 and FourPhonon 1.3, with our own scripts for the force constants", "known_error": "In our tests near 300 K, some in PBEsol, crystals that were too anharmonic for this method or had imaginary modes came out at 0.3 to 4 times the measured value."}, "notes": ["The crystal is taken as perfectly ordered, and any mixing of its elements on one kind of site, as in a solid solution, would usually lower the conductivity, and greatly if their masses differ widely.", "Wavevectors q are in the reciprocal axes of the conventional cell.", "The values leave out spin–orbit coupling.", "The remaining notes are on the crystal's structure and ground state.", "The gap in r²SCAN+rVV10 is typically 20 to 30% too narrow, by our tests.", "With spin–orbit coupling a gap in r²SCAN+rVV10 is usually too narrow, so it needn't be nearer the real one than the gap without."], "caution": "Some of these results are doubtful; see the notes after them.", "values": {"conductivity_W_per_m_K": null}, "structure": {"cell": {"a": 3.892, "c": 6.114}, "sites": [["As", "1a", 0, 0, 0], ["Te", "1b", "1/3", "2/3", 0.2601], ["Cl", "1c", "2/3", "1/3", 0.7294]], "relaxed_in": "r²SCAN+rVV10", "starting_structure": "a calculated one from the Alexandria database"}, "ground_state": {"method": "r²SCAN+rVV10", "program": "dft", "energy_above_hull_meV_per_atom": 0, "magnetic_order": "none"}, "notes_on_the_results": {"notes": ["The conductivity isn't settled, since at 600 K the calculated widths of its phonons are on average 10.1% of their frequencies, and we trust this perturbation theory only up to 8%. The fitted force constants give no imaginary phonon.", "The solution itself came to 1.37 W/(m K), as a mean over directions. That and the figures below may be far off, and count as no values. In our tests, crystals that were too anharmonic mostly came out at 0.4 to 0.9 times their measured conductivities, but CuI at 4 times. The force constants were fitted to the forces in 128 randomly displaced supercells, with Born charges found by perturbation theory with r²SCAN.", "By direction, the solution came to 1.81 W/(m K) in the plane of a and b, and 0.50 along c. Across weak bonds the value is the least sure: in three layered crystals, other random supercells moved it by 11 to 24%, and the ratio of the best direction to the worst by up to 37%.", "The heat capacity is 1.54 MJ/(m³ K). In displacements as large as classical thermal motion's, the cubic forces are 25% of the harmonic ones. The strongest bonds set that figure, which says little of a loosely held atom. Over all the modes, most of which carry little heat, the phonons' widths are on average 10.1% of their frequencies. Four-phonon collisions make 15% of the scattering of those that carry the heat.", "Half of the heat is carried by phonons below 47 cm⁻¹, and nine tenths below 117, in a spectrum that reaches 254. Half is carried by free paths of over 7.8 nm, in modes that hold 2.5% of the heat capacity. Half is carried by phonons that are faster than 2.0 km/s, and half by those that live longer than 3.8 ps. These medians follow whichever modes still carry the heat, so more scattering can raise them. Those figures are of the mean over directions. In the worst one, half of the heat is carried by modes that hold 0.29% of the heat capacity, and the carriers' velocities have a median component that way of 1.2 km/s, and their lifetimes a median of 8.5 ps. In the best, those are 1.8%, 1.6 km/s and 3.5 ps.", "By frequency, in steps of 20 cm⁻¹ from zero, the shares of the heat are 15, 26, 26, 16, 4, 3, 1, 0, 1 and 3%, with 4% above 200. By branch, counted from the lowest at each wavevector, the first 6 carry 24, 29, 33, 2, 4 and 0%, and the other 3 together 8%.", "These are the 8 modes with the largest shares of the heat on this mesh of 5,733 wavevectors, each with its number of equivalent wavevectors, its frequency, speed and lifetime, and their joint share: branch 3 at q = (1/21, 0, 0), ×6, 19 cm⁻¹, 4.0 km/s, 25 ps, 3.5%; branch 2 at q = (1/21, 0, 0), ×6, 12 cm⁻¹, 2.5 km/s, 35 ps, 1.9%; branch 3 at q = (1/21, 0, 1/13), ×6, 20 cm⁻¹, 3.3 km/s, 20 ps, 1.6%; branch 3 at q = (1/21, 1/21, 1/13), ×12, 34 cm⁻¹, 3.7 km/s, 7.8 ps, 1.2%; branch 1 at q = (0, 1/21, 1/13), ×6, 11 cm⁻¹, 2.0 km/s, 42 ps, 1.2%; branch 3 at q = (0, 1/21, 1/13), ×6, 23 cm⁻¹, 3.8 km/s, 10 ps, 1.1%; branch 1 at q = (1/21, 0, 0), ×6, 7 cm⁻¹, 1.7 km/s, 39 ps, 1.0%; branch 3 at q = (1/21, 1/21, 0), ×6, 33 cm⁻¹, 3.8 km/s, 11 ps, 1.0%. The modes nearest Γ also stand for the longer waves that the mesh misses, so their shares, and those of the lowest frequencies, depend on the mesh. The four-phonon rates are sampled at random, so the lifetime and share of a mode that is scattered mostly that way can be far off.", "It would be 18% higher without four-phonon scattering, the same with one isotope of each element, and the same by relaxation times, which treat every collision as resisting the flow. Tunnelling between modes gives 14% of it, or 0.19 W/(m K), which is left out of the shares of the heat above. Our own correction for the longest sound waves, which phono3py's mesh samples poorly, gives 5% of the conductivity. In grains of 100 nm, whose walls scatter every phonon, it is 1.20 W/(m K), or 88% as much. That includes 0.19 W/(m K) of tunnelling, which was calculated again with the walls' scattering added to the modes' widths. Of the heat in those grains, tunnelling aside, half is carried below 50 cm⁻¹ and nine tenths below 127, and the lowest three branches carry 84%. With tunnelling, the conductivity within such a grain is 1.59 W/(m K) along a, 1.59 along b and 0.41 along c. Tunnelling isn't calculated again for the mean values without four-phonon scattering and with one isotope of each element, but is held at 0.19 W/(m K).", "By the fitted force constants, the lowest optical mode at Γ is 91 cm⁻¹, moving the atoms mostly perpendicular to c, with 72% of its kinetic energy on Cl and 28% on As; and the lowest mode of the waves that double the cell, at A, is 24 cm⁻¹, moving the atoms mostly perpendicular to c, with 53% of its kinetic energy on Te and 41% on As. Under 40 cm⁻¹ the fit can be off by tens of cm⁻¹, and can hide a weak instability. A mode can be low because its atoms are heavy, so these shares needn't show which atom is held most loosely.", "At 600 K its phonons are strongly damped. Heat then also shifts their frequencies, which is left out, and can change the value by a third or more.", "A separate calculation of its harmonic spectrum, by frozen waves, found no imaginary mode at its own wavevectors."]}, "run_times": {"this_property": ["Drawing of randomly displaced supercells: 1 s on 4 vCPUs (AMD EPYC).", "r²SCAN+rVV10 single point, 62 runs: from 6 s (30 atoms, 2×2×2 k-mesh) to 28 s (30 atoms, 3×3×3 k-mesh) on 16 vCPUs, summing to 14 min.", "r²SCAN+rVV10 single point, 70 runs: from 18 s (21 atoms, 10 k-points) to 36 s (27 atoms, 2×2×2 k-mesh) on 4 vCPUs (Intel Xeon), summing to 28 min.", "r²SCAN DFPT permittivity and Born charges with their ground state (3 atoms, 320 k-points, further k-points of its own for the field's response): 26 s on 4 vCPUs (Intel Xeon).", "phono3py and FourPhonon, phonon Boltzmann transport with three-phonon scattering and randomly sampled four-phonon processes, after a fit of force constants to given forces (3 atoms, 5,733 three-phonon q-points): 8.5 min on 16 vCPUs (AMD EPYC).", "Together these used 7.8 vCPU-hours."]}}